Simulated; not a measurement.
{"material": "amorphous Ta₇₄Te₂₆ oxide", "nominal_atomic_percent": {"O": 70.33, "Ta": 21.96, "Te": 7.72}, "how_its_cells_were_made": "The learned potential PET-MAD-S 1.6 cooled 6 melts of about 100 atoms (starting temperature 4000 to 4400 K) at 88 to 96 K/ps, with its pressure corrected to DFT's, to 45% of their starting temperature, and then to 300 K in a few ps. VASP, in r²SCAN+rVV10 without spin, then relaxed each glass's atoms and volume at 0 K. Springs kept the hot anions from pairing. So fast a quench leaves more disorder than a real glass has, and the composition may really crystallise or unmix.", "cell": "Number 3 of 6. One cell's values scatter about the glass's.", "atoms_in_the_cell": {"O": 69, "Ta": 22, "Te": 7}, "structure": {"method": "A learned potential's quench, last relaxed in r²SCAN+rVV10 by our DFT code.", "cubic_cell_side_angstrom": 11.232, "positions_angstrom": {"O": [[8.0, 6.03, 5.52], [3.75, 0.08, 0.56], [10.78, 4.81, 5.84], [8.04, 0.76, 1.21], [7.81, 4.85, 7.91], [7.78, 2.07, 3.38], [2.13, 6.65, 5.97], [11.08, 2.0, 6.13], [11.15, 7.56, 6.13], [3.77, 1.83, 6.34], [4.07, 4.17, 5.06], [1.45, 0.4, 7.38], [8.93, 9.48, 11.18], [1.33, 7.03, 2.34], [1.45, 2.88, 10.4], [9.94, 3.22, 8.38], [7.34, 2.46, 9.63], [1.8, 2.52, 4.13], [1.71, 5.21, 4.06], [3.98, 8.61, 1.58], [1.38, 8.88, 4.25], [6.32, 7.97, 6.28], [10.46, 2.3, 1.15], [6.18, 7.07, 9.0], [3.85, 3.99, 8.64], [9.46, 9.75, 8.67], [6.14, 2.84, 7.14], [4.1, 10.73, 7.5], [11.09, 7.77, 8.64], [4.1, 6.12, 3.09], [4.75, 9.68, 4.69], [0.64, 5.33, 8.32], [6.22, 8.21, 0.43], [1.07, 9.66, 1.55], [0.58, 0.24, 3.35], [7.44, 10.67, 3.76], [10.93, 7.7, 0.1], [2.0, 1.54, 1.39], [6.46, 5.89, 1.42], [5.84, 4.78, 10.22], [3.71, 9.41, 10.01], [4.99, 1.71, 10.23], [5.2, 1.15, 4.18], [5.69, 2.19, 1.57], [4.43, 6.54, 11.23], [8.49, 6.75, 10.51], [0.78, 10.21, 9.42], [1.89, 3.27, 6.94], [6.37, 8.0, 3.41], [1.92, 5.46, 11.06], [8.62, 8.9, 5.47], [5.75, 10.54, 1.85], [8.78, 4.56, 2.87], [2.13, 8.84, 7.63], [10.27, 2.56, 3.64], [10.42, 6.47, 3.94], [8.61, 7.55, 7.98], [3.91, 3.62, 0.14], [1.05, 3.95, 1.88], [8.58, 1.33, 7.11], [2.63, 0.84, 9.52], [8.66, 3.35, 5.62], [7.79, 3.5, 0.62], [2.93, 6.51, 8.83], [10.66, 10.37, 6.64], [5.4, 5.4, 6.92], [2.65, 0.01, 5.04], [6.42, 10.56, 10.48], [6.45, 10.79, 6.16]], "Ta": [[4.7, 0.02, 5.74], [1.51, 7.08, 7.68], [2.74, 10.31, 8.68], [6.72, 9.28, 4.89], [7.95, 2.98, 7.97], [4.51, 3.71, 6.92], [5.3, 7.22, 2.12], [9.25, 5.09, 4.64], [0.11, 3.89, 7.33], [4.88, 9.84, 0.31], [0.66, 2.07, 2.6], [3.15, 1.75, 11.02], [6.89, 6.51, 7.3], [1.88, 1.6, 5.89], [9.78, 8.64, 6.86], [0.95, 6.97, 4.37], [5.97, 3.02, 11.09], [9.68, 8.13, 9.93], [8.8, 2.86, 2.01], [3.64, 5.28, 10.14], [6.4, 0.77, 2.8], [6.62, 6.54, 10.78]], "Te": [[3.25, 4.4, 3.41], [2.09, 10.29, 3.2], [9.32, 1.57, 5.29], [1.49, 7.99, 0.75], [0.5, 4.19, 0.08], [8.17, 11.17, 10.73], [10.92, 0.04, 8.31]]}}, "density": {"method": "The volume that VASP's r²SCAN+rVV10 gave after the learned potential's quench.", "known_error": "It was 4% from the measured density (root mean square) in 45 oxide glasses and dense films.", "g_per_cm3": 7.01}, "thermal_conductivity": {"method": "Calculated by the harmonic theory of Allen and Feldman, in r²SCAN+rVV10 without spin, by our plane-wave PAW DFT code. That relaxed the cell's atoms again at its volume, to 0.003 eV/Å, and found its force constants by perturbation theory, at 500 eV and Γ. They were interpolated to 4×4×4 wavevectors, with the long-ranged forces of the Born charges. A mode's diffusivity sums its couplings to the others by the heat flux, and we gave that sum's delta function a Gaussian's standard deviation of 1.1 meV, which is four spacings of the lower half of the modes. The modes have Bose–Einstein statistics, and the structure is frozen at every temperature. Anharmonicity, the long free paths of sound waves, any electrons' heat and a film's interfaces are left out.", "known_error": "It usually reads low, and it failed its check on films. For about 55 bulk oxide glasses at room temperature, it gave a median 0.8 of the measured value, and 0.65 to 1.1 for eight in ten. About a quarter of those were measured as diffusivities, which we multiplied by our own heat capacities. For 19 oxide and nitride films the median was 0.8 too, but that range was 0.5 to 1.6, and it predicted the changes between one laboratory's films no better than assuming none. In–Zn and In–Ga–Zn oxides read 0.45 to 0.75, and no oxide of Hf or Zr could be checked. Other temperatures are nearly unchecked, and the cold values can be much lower still, as Si₃N₄'s was at 100 K.", "at_300_k_w_per_m_k": 0.604, "along_x_y_and_z_at_300_k_w_per_m_k": [0.615, 0.598, 0.598], "by_temperature_w_per_m_k": {"100 K": 0.322, "150 K": 0.427, "200 K": 0.504, "250 K": 0.561, "300 K": 0.604, "400 K": 0.66, "500 K": 0.693, "600 K": 0.714}}, "dielectric_response": {"method": "Perturbation theory in r²SCAN+rVV10 by our DFT code, on a shifted 2×2×2 mesh, with the ions' part from the harmonic modes at Γ. One soft mode can dominate that part in a cell.", "known_error": "These weren't themselves checked against measurements. In 356 oxide cells both constants were a median 2% above those of a method in VASP, whose static constant erred by about 25% against measured oxides. That one was 1.6 to 1.8 times too high for five of nine films with much La or Zr, and only 0.4 to 0.6 of the four highest measured constants, those of Nb₂O₅, SrTa₂O₆, LaLuO₃ and a bismuth borate.", "electronic_dielectric_constant": 4.32, "static_dielectric_constant": 19.9, "mean_born_charges_e": {"O": -2.48, "Ta": 6.4, "Te": 4.32}}, "run_times": ["r²SCAN+rVV10 relaxation, perturbation theory with a field and Allen–Feldman sums in our DFT code (98 atoms): 567 s on 16 vCPUs (AMD EPYC)."]}